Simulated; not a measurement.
{"formula": "TbPO4", "space_group": "I4_1/amd", "property": "the optical frequencies, with the atoms that move in each", "method": {"name": "lattice dynamics at Γ, starting from the crystal as relaxed in r²SCAN0", "program": "our DFT code", "run_in": "r²SCAN0", "as_run": ["Our DFT code calculated the vibrations at Γ by perturbation theory in r²SCAN0, for the relaxed crystal."], "in_general": "The harmonic frequencies at the zone centre of the primitive cell are calculated in the ground state's own method and magnetic order, for a metal or an insulator. They leave out the longitudinal shift, anharmonicity and the rest of the zone, so they can't show that a crystal is stable. Against 15 or more crystals' measurements, r²SCAN's and HSE06's highest frequency was typically 2 or 3% off, more if soft. Our DFT code gives the force constants, or VASP the forces on displaced atoms, from which our own scripts take them. The scripts impose the crystal's symmetry and the acoustic sum rule, and find the modes.", "caveats": ["Our PAW files hold the 4f electrons of Tb in the core, as those of a trivalent ion, so its 4f moments and levels are left out unless a method treats that shell by name."]}, "notes": ["Our DFT code calculated the vibrations at Γ by perturbation theory in r²SCAN0, for the relaxed crystal."], "structure": {"origin_choice": 2, "cell": {"a": 6.894, "c": 6.019}, "sites": [["Tb", "4a", 0, 0.75, 0.125], ["P", "4b", 0, 0.25, 0.375], ["O", "16h", 0, 0.0761, 0.217]], "relaxed_in": "r²SCAN0", "starting_structure": "a measured one from the Crystallography Open Database"}, "values": {"lowest_optical_vibration_at_Γ_in_cm⁻¹": 121, "highest_vibration_at_Γ_without_the_longitudinal_shift_in_cm⁻¹": 1097}, "notes_on_the_results": {"notes": ["Optical vibrations at Γ in cm⁻¹, each with the element that has the largest share of its kinetic energy: 121 (100% O), 136 (×2, 69% Tb), 148 (92% Tb), 190 (×2, 68% O), 204 (×2, 48% O), 234 (100% O), 278 (53% O), 301 (×2, 75% O), 306 (65% O), 341 (×2, 96% O), 341 (100% O), 428 (100% O), 499 (100% O), 534 (×2, 72% O), 570 (100% O), 594 (×2, 78% O), 647 (67% O), 671 (71% O), 1020 (100% O), 1028 (×2, 59% O), 1033 (100% O), 1056 (×2, 59% O), 1096 (60% O), 1097 (55% O). In a polar crystal these are the transverse frequencies.", "Each element's frequency in cm⁻¹, if one of its atoms moved in every primitive cell, all in step, with the other atoms held, as a root mean square over sites and directions: Tb 161, P 761 and O 616. The root mean square of all the frequencies at Γ, with the three acoustic ones as zero, is 595 cm⁻¹."]}, "run_times": {"this_calculation": ["Our DFT code, r²SCAN0 DFPT Γ-point phonons with their ground state (12 atoms, 4×4×4 k-mesh): 11 min on 16 vCPUs (AMD EPYC)."]}}